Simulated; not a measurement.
{"formula": "VO", "space_group": "Pmmn", "property": "relaxed structure and ground state", "method": {"name": "rVV10", "program": "VASP 6.6.1", "in_general": "The crystal is relaxed with density functional theory in VASP, a plane-wave PAW code, using rVV10, a nonlocal van der Waals functional, with spin. DFT starts from a learned potential's guess (PET-MAD or PET-OMat) where that lies near the starting structure, and from the starting structure too where the guess goes far. A few collinear magnetic orders are tried wherever a moment survives, and the relaxation keeps the starting symmetry unless such an order lowers it. All this is at 0 K, for perfectly ordered crystals, without zero-point energy, spin–orbit coupling or a Hubbard U. VASP gives the energies, forces and stresses, and our own optimiser moves the atoms and the cell, with the stress corrected for the finite cutoff.", "caveats": ["This functional's exchange is a GGA's, which makes a magnetic insulator's gap far too narrow, or closes it. In our test rev-vdW-DF2 gave NiCl₂ 1.0 eV, where HSE06 gave 4.2.", "Real VO has many of both its V and its O sites empty. This is the ideal structure, with none empty."]}, "notes": ["This functional's exchange is a GGA's, which makes a magnetic insulator's gap far too narrow, or closes it. In our test rev-vdW-DF2 gave NiCl₂ 1.0 eV, where HSE06 gave 4.2."], "structure": {"origin_choice": 2, "cell": {"a": 3.205, "b": 4.22, "c": 2.883}, "sites": [["V", "2a", 0.25, 0.25, 0.1897], ["O", "2b", 0.25, 0.75, 0.3034]], "relaxed_in": "rVV10", "starting_structure": "a calculated one from the Materials Project", "before_relaxation": {"space_group": "Fm-3m", "cell": {"a": 4.419}, "sites": [["V", "4a", 0, 0, 0], ["O", "4b", 0.5, 0.5, 0.5]]}}, "values": {"volume_Å3_per_atom": 9.75, "density_g_per_cm3": 5.7, "formation_energy_eV_per_atom": -1.842, "band_gap_eV": 0.63, "least_direct_gap_eV": 0.84, "magnetic_order": "antiferromagnetic", "net_spin_moment_μB_per_formula_unit": 0.0, "largest_atomic_spin_moment_μB": 1.75}, "notes_on_the_results": {"notes": ["Relaxed VO: space group Pmmn, 4 atoms in the primitive cell, 9.75 Å³ per atom, 5.70 g/cm³", "The crystal began in space group Fm-3m with 2 atoms in the primitive cell, and lost some of that symmetry.", "Neighbours: V has 6 O (4 at 2.14 and 2 at 2.17 Å) and 6 V (4 at 2.87 and 2 at 2.88 Å) [VO₆ octahedron, angles 84 to 97°]. O has 6 V (4 at 2.14 and 2 at 2.17 Å).", "Formation energy: −1.842 eV per atom, from bcc V (space group Im-3m) and O₂ molecules.", "Magnetism: antiferromagnetic, with no net moment. Spins are opposed in all of the V–V pairs at 2.87 Å and in all at 2.88 Å. The spins form (001) layers 1.1 to 1.8 Å apart, two up and two down. In the usual cubic axes of the undistorted crystal, they are (110) layers. The pairs that O bridges at over 140° are V–O–V at 4.22 Å (162°), all parallel; and V–O–V at 4.31 Å (179°), all opposed. The moments within atomic spheres, whose radii are about 0.4 of each atom's shortest bond and so grow with it, are V ±1.75 μB.", "This is the lowest state found from 16 collinear starts. On the structure relaxed from parallel spins, rougher runs with fewer k-points give the states these energies in meV per V, by the share of V–V pairs that are opposed: 2/3 at 3.03 Å and 1/3 at 4.29 Å, −362; 2/3 at 3.03 Å and none at 4.29 Å, −333; 7/12 at 3.03 Å and half at 4.29 Å, −289; this order (half at 3.03 Å and 2/3 at 4.29 Å), −274; half at 3.03 Å and all at 4.29 Å, −229; parallel, 0. With each relaxed and with the full k-points, this state lies 483 meV per V below parallel spins. The order that is lowest in the list was relaxed too, and ended clearly higher. The list leaves out further states, from −175 up. In the list, the states at −333, −289 and 0 are metals.", "Band gap (rVV10): 0.63 eV, indirect. The least direct gap is 0.84 eV. That is in the zone of the magnetic cell, which is twice as large as the crystal's primitive cell and folds its bands."]}, "run_times": {"this_calculation": ["The learned potential PET-OMat, first guess at the structure, which DFT may not use (2 atoms): 6 s on 4 vCPUs (AMD EPYC).", "VASP, rVV10 single point, 24 runs: from 13 s (2 atoms, 864 k-points, spin-polarised, light settings) to 1.8 min (8 atoms, 315 k-points, spin-polarised) on 16 vCPUs, summing to 16 min.", "The learned potential PET-OMat, finite-difference Hessian to precondition DFT's relaxation, 11 runs: from 9 s (2 atoms) to 11 s (8 atoms) on 4 vCPUs, summing to 1.8 min.", "VASP, rVV10 relaxation, 11 runs (spin-polarised): from 58 s (4 atoms, 245 k-points, 3 steps) to 13 min (8 atoms, 270 k-points, 7 steps) on 16 vCPUs, summing to 43 min.", "VASP, rVV10 single point with band energies (8 atoms, 315 k-points, bands at 327 k-points, spin-polarised): 5.5 min on 16 vCPUs (AMD EPYC).", "Together these used 17 vCPU-hours."]}}